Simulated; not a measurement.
{"formula": "NiSi2", "space_group": "Fm-3m", "property": "vacancy", "of": {"defect": "Ni vacancy", "charge": 0}, "method": {"name": "r²SCAN supercell, relaxed in a fixed cell", "program": "dft", "known_error": "In 25 pure metals the vacancy's energy was 0.3 eV from the measured one on average and up to 1.1 eV off; no alloy or metallic compound was checked, and of magnetic compounds only two oxides, whose O vacancies were 0.3 and 0.9 eV too high."}, "notes": ["It is in a supercell of 48 atoms that repeats every 9.3 Å.", "In the compound the chemical potential of Ni is at most its element's, and wherever it is lower, the vacancy costs less by as much."], "structure": {"cell": {"a": 5.384}, "sites": [["Ni", "4a", 0, 0, 0], ["Si", "8c", 0.25, 0.25, 0.25]], "relaxed_in": "r²SCAN", "starting_structure": "a measured one from the Crystallography Open Database"}, "values": {"formation_energy_with_its_atom_put_in_its_element_eV": 2.59, "the_same_with_no_atom_moved_eV": 2.98, "element_as": "ferromagnetic fcc Ni (space group Fm-3m)", "change_of_net_moment_muB": 0.0}, "ground_state": {"method": "r²SCAN", "program": "dft", "energy_above_hull_meV_per_atom": 0, "magnetic_order": "none"}, "notes_on_the_results": {"notes": ["Relaxing moves the nearest atoms: 8 Si by 0.12 Å inwards on average.", "A learned potential (PET-OMat) gave DFT its first guess, and found no other low minimum by pushing the atoms around this vacancy."]}, "run_times": {"this_property": ["The learned potential PET-OMat, relaxations of a supercell with a vacancy (47 atoms, 1 defect position): 24 s on 16 vCPUs (AMD EPYC).", "r²SCAN relaxation in a fixed cell, 2 runs (3×3×3 k-mesh, 4 steps): 17 s (47 atoms) and 18 s (48 atoms) on 16 vCPUs (AMD EPYC).", "r²SCAN single point, 3 runs (47 atoms): from 17 s to 41 s (both of those: 3×3×3 k-mesh, spin-polarised) on 16 vCPUs, summing to 82 s.", "r²SCAN single point, 3 runs: from 1 s (3 atoms, 432 k-points) to 14 s (47 atoms, 3×3×3 k-mesh) on 4 vCPUs (AMD EPYC), summing to 18 s.", "Together these used 39 vCPU-minutes.", "Its runs, timed or not, include those on the perfect crystal, but not any shared ones behind its element's energy."]}}